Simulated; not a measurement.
{"formula": "FeGaF5", "space_group": "Immm", "property": "infrared spectrum", "method": {"name": "r²SCAN+U (U = 2.5 eV on Fe), from the harmonic vibrations at Γ and the Born charges, with those charges from Berry phases, and with the electronic permittivity in HSE06", "program": "dft", "known_error": "In our tests of r²SCAN on 200 measured infrared and Raman lines of 41 crystals, half of the frequencies were within 1.6% and nine in ten within 7%, soft ones worst, but no intensity was compared with a measurement; none of those tests was on a magnet."}, "notes": ["In our tests HSE06's electronic permittivity was 5% below the measured one in MnO, and 7 to 25% below PBEsol+U's in four oxides.", "By symmetry, the optical modes are 2Ag + B1g + B2g + 2B3g, seen in Raman spectra alone; and 4B1u + 4B2u + 4B3u, seen in infrared spectra alone.", "Only a few kinds of bond are examined in naming a mode's motion, so it may also stretch others.", "The magnetic order has less symmetry than the atoms, and the modes are averaged over its domains, so any splitting that it causes is left out.", "The lines are at their harmonic, transverse frequencies, and a negative one is imaginary. Stability away from Γ wasn't calculated. Intensities are areas, averaged over directions and for a mole of the formula as it's written. A relative one has the largest as 100, and is null where symmetry forbids the line. Brackets give the direction of the field that is absorbed. Only the main shares of the kinetic energy are given.", "The remaining notes are on the crystal's structure and ground state.", "In our tests on five chlorides and bromides, the gap in r²SCAN with a U was up to 1.5 eV too narrow. We have tested no fluoride, whose gap may be several eV too narrow.", "r²SCAN+U can choose the wrong magnetic order, or give one to a crystal that really has none."], "caution": "Some of these results are doubtful; see the notes after them.", "values": {"infrared_active_lines": 12, "strongest_line_cm-1": 578, "its_intensity_km_per_mol": 513, "total_intensity_km_per_mol": 1861, "highest_polar_longitudinal_frequency_cm-1": 715, "lines": [{"frequency_cm-1": -10, "symmetry": "B3g", "relative_intensity": null, "raman_active": true, "kinetic_energy": "F 100%"}, {"frequency_cm-1": 105, "symmetry": "B3u (∥ a)", "relative_intensity": 15, "raman_active": false, "kinetic_energy": "Fe 68%, F 19%"}, {"frequency_cm-1": 138, "symmetry": "B2u (∥ b)", "relative_intensity": 32, "raman_active": false, "kinetic_energy": "F 54%, Fe 46%"}, {"frequency_cm-1": 158, "symmetry": "B2u (∥ b)", "relative_intensity": 8, "raman_active": false, "kinetic_energy": "F 91%"}, {"frequency_cm-1": 177, "symmetry": "B2g", "relative_intensity": null, "raman_active": true, "kinetic_energy": "F 100%"}, {"frequency_cm-1": 182, "symmetry": "B1u (∥ c)", "relative_intensity": 2, "raman_active": false, "kinetic_energy": "F 98%"}, {"frequency_cm-1": 194, "symmetry": "B3u (∥ a)", "relative_intensity": 13, "raman_active": false, "kinetic_energy": "F 68%, Ga 31%"}, {"frequency_cm-1": 232, "symmetry": "B1u (∥ c)", "relative_intensity": 40, "raman_active": false, "kinetic_energy": "F 73%"}, {"frequency_cm-1": 234, "symmetry": "B1g", "relative_intensity": null, "raman_active": true, "kinetic_energy": "F 100%", "motion": "stretches Fe–F"}, {"frequency_cm-1": 266, "symmetry": "B3u (∥ a)", "relative_intensity": 49, "raman_active": false, "kinetic_energy": "F 83%", "motion": "stretches Fe–F"}, {"frequency_cm-1": 267, "symmetry": "B3g", "relative_intensity": null, "raman_active": true, "kinetic_energy": "F 100%"}, {"frequency_cm-1": 270, "symmetry": "B2u (∥ b)", "relative_intensity": 5, "raman_active": false, "kinetic_energy": "Ga 44%, F 34%, Fe 22%"}, {"frequency_cm-1": 335, "symmetry": "B1u (∥ c)", "relative_intensity": 0, "raman_active": false, "kinetic_energy": "Fe 50%, Ga 48%"}, {"frequency_cm-1": 430, "symmetry": "Ag", "relative_intensity": null, "raman_active": true, "kinetic_energy": "F 100%", "motion": "stretches Ga–F and Fe–F"}, {"frequency_cm-1": 474, "symmetry": "B2u (∥ b)", "relative_intensity": 54, "raman_active": false, "kinetic_energy": "F 78%, Ga 22%", "motion": "stretches Ga–F"}, {"frequency_cm-1": 578, "symmetry": "B1u (∥ c)", "relative_intensity": 100, "raman_active": false, "kinetic_energy": "F 85%", "motion": "stretches Fe–F and Ga–F"}, {"frequency_cm-1": 602, "symmetry": "Ag", "relative_intensity": null, "raman_active": true, "kinetic_energy": "F 100%", "motion": "stretches Ga–F and Fe–F"}, {"frequency_cm-1": 659, "symmetry": "B3u (∥ a)", "relative_intensity": 44, "raman_active": false, "kinetic_energy": "F 88%", "motion": "stretches Ga–F"}]}, "structure": {"cell": {"a": 3.707, "b": 6.289, "c": 7.632}, "sites": [["Fe", "2a", 0, 0, 0], ["Ga", "2c", 0.5, 0.5, 0], ["F", "2d", 0.5, 0, 0.5], ["F", "4h", 0, 0.3004, 0.5], ["F", "4i", 0, 0, 0.2535]], "relaxed_in": "r²SCAN+U (U = 2.5 eV on Fe)", "starting_structure": "a calculated one from the Alexandria database"}, "ground_state": {"method": "r²SCAN+U", "program": "dft", "energy_above_hull_meV_per_atom": 27, "magnetic_order": "antiferromagnetic"}, "notes_on_the_results": {"notes": ["The Born charges, as means over directions and each element's atoms, are 2.32 for Fe, 3.22 for Ga and −1.11 for F. A line's dipole needn't follow from the mean Born charges, since their principal values run from −1.95 to −0.67 for F.", "The lowest vibration at Γ, at 10i cm⁻¹, is too near zero to tell whether the crystal would distort."]}, "run_times": {"this_property": ["r²SCAN+U finite-difference Γ-point phonons with their ground state (14 atoms, 63 k-points, spin-polarised): 3.1 min on 16 vCPUs (Intel Xeon).", "r²SCAN+U single point with Berry-phase polarisation, 8 runs (14 atoms, 100 k-points, spin-polarised): 18 to 50 s each on 4 vCPUs (Intel Xeon), summing to 5.6 min.", "r²SCAN+U single point with Berry-phase polarisation, 7 runs (14 atoms, 100 k-points, spin-polarised): 16 to 32 s each on 16 vCPUs, summing to 2.5 min.", "HSE06 single point (14 atoms, 16 k-points, spin-polarised): 96 s on 16 vCPUs (Intel Xeon).", "HSE06 DFPT permittivity and Born charges with their ground state (14 atoms, 16 k-points, further k-points of its own for the field's response, spin-polarised): 3.1 min on 16 vCPUs (Intel Xeon).", "Together these used 3.1 vCPU-hours."]}}